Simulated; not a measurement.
{"formula": "CH7NO", "space_group": "Pbca", "property": "spin–orbit splittings at the band edges", "method": {"name": "r²SCAN with spin–orbit coupling", "program": "dft", "known_error": "In our tests on 11 semiconductors with no atom heavier than tellurium, r²SCAN's split-off energies were typically 5% under the measured ones (in Carrier and Wei, arXiv:cond-mat/0403409), while its gaps are usually too narrow, and its spin splittings have had only one test against measurement (Sakano et al., arXiv:1205.3005)."}, "notes": ["The bands, and so the gap, were made self-consistent with spin–orbit coupling, with no atom moved.", "The crystal has an inversion, which with time reversal keeps every level twofold, so no band's spins are split.", "The remaining notes are on the crystal's structure and ground state.", "In a crystal of molecules, the gap in r²SCAN+rVV10 was typically 35 to 45% narrower than by G₀W₀ in our tests."], "values": {"r²SCAN_gap_without_the_coupling_eV": 5.71, "r²SCAN_gap_with_the_coupling_eV": 5.71, "valence_top_at": "Γ", "conduction_bottom_at": "Γ", "valence_spin_splitting_meV": 0, "valence_spin_splitting_coefficient_α_eV_Å": 0, "conduction_spin_splitting_meV": 0, "conduction_spin_splitting_coefficient_α_eV_Å": 0}, "structure": {"cell": {"a": 7.348, "b": 10.694, "c": 7.517}, "sites": [["C", "8c", 0.2164, 0.2342, 0.0491], ["H", "8c", 0.0518, 0.0519, 0.3224], ["H", "8c", 0.061, 0.5598, 0.6743], ["H", "8c", 0.078, 0.1997, 0.0262], ["H", "8c", 0.1065, 0.5405, 0.3311], ["H", "8c", 0.1506, 0.0902, 0.6037], ["H", "8c", 0.1918, 0.6838, 0.9601], ["H", "8c", 0.2454, 0.7122, 0.1864], ["O", "8c", 0.2306, 0.1357, 0.5139], ["N", "8c", 0.0261, 0.0101, 0.7471]], "relaxed_in": "r²SCAN+rVV10", "starting_structure": "a measured one, of the deuterated compound, from the Crystallography Open Database"}, "ground_state": {"method": "r²SCAN+rVV10", "program": "dft", "energy_above_hull_meV_per_atom": 82, "magnetic_order": "none"}, "notes_on_the_results": {"notes": ["Without the coupling, neither edge is a threefold level that lies clear of the other bands, so no split-off energy is given.", "The remaining notes are on the crystal's structure and ground state.", "Its volume ends 8% smaller than in the measured structure from which it began. The calculation leaves out thermal and zero-point expansion."]}, "run_times": {"this_property": ["r²SCAN single point, 2 runs (80 atoms): 6 s (3×3×3 k-mesh) and 19 s (72 k-points) on 16 vCPUs (Intel Xeon).", "r²SCAN single point with band energies, 2 runs (80 atoms, 3×3×3 k-mesh): 9 s (bands at 4 k-points) and 23 s (bands at 42 k-points) on 16 vCPUs (Intel Xeon).", "r²SCAN+SOC single point with band energies (80 atoms, 3×3×3 k-mesh, with a search for the band edges over many further k-points): 35 s on 16 vCPUs (Intel Xeon).", "Together these used 25 vCPU-minutes."]}}